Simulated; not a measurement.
{"material": "amorphous Sb₂₇As₂₂Sn₁₅Te₃₆", "nominal_atomic_percent": {"As": 22.0, "Sb": 27.0, "Sn": 15.0, "Te": 36.0}, "how_its_cells_were_made": "A learned potential (a NEP) cooled 6 melts of about 100 atoms (starting temperature 1200 K) at 0.7 to 2.1 K/ps, under 0.3 GPa, and another, PET-MAD, annealed them. VASP, in r²SCAN+rVV10 without spin, then relaxed each glass's atoms and volume at 0 K. The melts were cooled under a load, which was chosen to bring six trial glasses near their measured densities. So fast a quench leaves more disorder than a real glass has, and the composition may really crystallise or unmix.", "cell": "Number 6 of 6. One cell's values scatter about the glass's.", "atoms_in_the_cell": {"As": 22, "Sb": 28, "Sn": 15, "Te": 37}, "structure": {"method": "A learned potential's quench, last relaxed in r²SCAN+rVV10 by our DFT code.", "cubic_cell_side_angstrom": 14.796, "positions_angstrom": {"As": [[14.0, 13.28, 3.08], [12.55, 5.53, 11.59], [14.01, 13.21, 11.87], [13.16, 10.99, 3.39], [3.24, 5.25, 11.81], [5.08, 8.13, 6.66], [10.49, 6.37, 10.44], [12.01, 1.1, 5.08], [4.16, 9.33, 4.69], [2.08, 9.81, 0.77], [6.21, 9.87, 3.42], [7.06, 11.26, 10.42], [11.92, 13.18, 10.57], [14.04, 8.94, 6.02], [7.32, 9.04, 7.16], [0.49, 10.2, 4.36], [11.89, 14.61, 2.9], [8.63, 1.44, 8.09], [7.71, 1.19, 4.45], [4.99, 0.79, 1.58], [7.54, 9.0, 9.63], [0.97, 4.21, 11.92]], "Sb": [[8.75, 6.58, 2.53], [4.8, 3.66, 13.31], [8.15, 4.36, 10.49], [0.47, 13.61, 9.52], [14.67, 5.76, 9.97], [11.81, 10.88, 9.14], [0.74, 8.19, 2.49], [6.52, 13.72, 2.76], [12.17, 5.09, 2.16], [13.37, 7.82, 13.04], [10.15, 12.65, 3.61], [7.06, 2.87, 6.46], [2.63, 7.68, 13.8], [12.54, 7.75, 4.05], [2.82, 7.01, 4.11], [5.32, 11.4, 1.37], [1.55, 2.11, 10.32], [3.8, 3.84, 9.44], [1.38, 3.17, 0.53], [5.39, 7.66, 10.59], [3.5, 0.2, 3.74], [9.62, 0.04, 5.97], [11.81, 11.48, 5.68], [3.74, 14.08, 14.53], [2.72, 1.63, 13.21], [6.59, 8.15, 1.38], [7.17, 1.07, 13.81], [9.36, 8.21, 12.18]], "Sn": [[12.94, 5.44, 5.87], [10.8, 10.61, 1.45], [10.16, 4.23, 13.65], [7.92, 11.57, 6.12], [14.58, 13.25, 0.25], [2.33, 11.18, 12.76], [4.85, 11.69, 8.99], [2.63, 11.56, 5.79], [5.6, 3.48, 3.15], [0.44, 2.35, 5.19], [8.89, 6.69, 6.6], [13.49, 13.83, 5.88], [9.59, 2.06, 2.56], [9.83, 13.01, 12.47], [12.18, 2.51, 10.39]], "Te": [[0.19, 6.2, 14.74], [11.62, 10.21, 11.9], [14.68, 4.78, 3.46], [11.33, 7.62, 8.33], [14.28, 3.35, 8.43], [1.17, 8.7, 11.55], [14.7, 10.92, 8.77], [10.53, 4.32, 4.42], [7.01, 6.3, 12.63], [4.45, 1.77, 7.12], [10.71, 7.19, 14.53], [5.98, 13.43, 12.94], [3.65, 4.77, 1.24], [8.6, 14.29, 0.92], [6.6, 5.61, 8.5], [1.43, 14.48, 6.44], [2.84, 12.35, 2.94], [7.92, 3.9, 0.91], [3.13, 13.29, 10.61], [9.5, 1.21, 12.22], [7.98, 10.41, 0.27], [6.57, 6.07, 4.31], [5.39, 12.97, 6.56], [13.83, 0.95, 12.56], [5.84, 2.33, 10.72], [10.12, 3.57, 8.19], [4.85, 9.71, 12.73], [11.68, 13.15, 14.75], [8.74, 12.45, 8.81], [1.13, 7.09, 6.44], [3.19, 3.66, 5.49], [12.1, 0.11, 8.62], [12.18, 2.85, 0.44], [14.32, 10.34, 0.24], [9.86, 8.7, 4.35], [3.47, 9.29, 8.48], [1.08, 1.1, 2.53]]}}, "density": {"method": "The volume that VASP's r²SCAN+rVV10 gave after the learned potential's quench.", "known_error": "It was about 4% under the measured density in 32 chalcogenide glasses and films.", "g_per_cm3": 5.93}, "thermal_conductivity": {"method": "Calculated by the harmonic theory of Allen and Feldman, in r²SCAN+rVV10 without spin, by our plane-wave PAW DFT code. That relaxed the cell's atoms again at its volume, to 0.003 eV/Å, and found its force constants by perturbation theory, at 300 eV and Γ. They were interpolated to 4×4×4 wavevectors. The long-ranged forces of the Born charges are left out in this cell, where the filled and empty levels at that k-point, which may be a defect's, lie within 0.5 eV, and the levels there are smeared by 0.05 eV. A mode's diffusivity sums its couplings to the others by the heat flux, and we gave that sum's delta function a Gaussian's standard deviation of 0.29 meV, which is four spacings of the lower half of the modes. The modes have Bose–Einstein statistics, and the structure is frozen at every temperature. Anharmonicity, the long free paths of sound waves, any electrons' heat and a film's interfaces are left out.", "known_error": "It usually reads low, and it failed its check on changes. For about 35 chalcogenide glasses and films at room temperature, it gave a median of about 0.75 of the measured value, and 0.6 to 1.15 for eight in ten. Most bulk selenides read about 0.7, as did Ge₂Sb₂Te₅, the best-measured film, while one laboratory's films and two Te-rich glasses mostly read high. It followed the changes among bulk Ge–Ga–Se glasses, but among like tellurides it did worse than assuming none. Other temperatures are unchecked, and many such glasses soften or crystallise below 600 K.", "at_300_k_w_per_m_k": 0.161, "along_x_y_and_z_at_300_k_w_per_m_k": [0.165, 0.164, 0.153], "by_temperature_w_per_m_k": {"100 K": 0.151, "150 K": 0.157, "200 K": 0.159, "250 K": 0.16, "300 K": 0.161, "400 K": 0.161, "500 K": 0.161, "600 K": 0.162}}, "notes_on_the_results": {"remarks": ["3 of the 6 melts showed Bragg peaks at first, and ended amorphous only when cooled again, faster."]}, "run_times": ["r²SCAN+rVV10 relaxation, perturbation theory and Allen–Feldman sums in our DFT code (102 atoms): 2,671 s on 16 vCPUs (AMD EPYC)."]}